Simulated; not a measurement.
{"formula": "TlInRe2O8", "space_group": "P-3m1", "property": "orbital make-up of the electronic states", "method": {"name": "r²SCAN, with Löwdin's projections of the states", "program": "our DFT code", "known_error": "In our tests on 61 crystals, our DFT code and VASP agreed within 0.05 eV on a centre and 1 point on a share nine times in ten, but another choice of orbitals often changes a share by 10 to 60% of itself, and typically moves a centre by 0.1 eV, or by 0.3 for an early metal's d and 0.7 for a metal's p."}, "notes": ["Our DFT code projects the states on free atoms' orbitals, made orthogonal by Löwdin's method, and our own script averages over energy, so counts and shares are approximate.", "A shell's centre is the mean energy of the middle 80% of its filled states, over all its element's atoms, and its marks are the means around their 10% and 90% points. Its count includes its share of the bonds, so a formally empty shell has one too.", "What a shell has below the lowest energy that is counted, as in the 2s bands of N, O and F, is left out, so its count can be short.", "Energies are from the valence-band top, and states are counted down to −12 eV, or −17 for Tl 6s and In 5s. A shell may have gaps between its marks, so its centre is a mean and needn't be a level. Weight in a distant band can pull a mark far out, and the centre too.", "The shares of the highest filled and the lowest empty state are means over any states that are degenerate with them. Those within 0.3 eV can differ, since a flatter band nearby can outweigh that state.", "The rest of the states lies in shells that aren't named, such as most elements' outer s, or in no orbital, as between the atoms. Most metals' empty p shells aren't projected on, so their neighbours' counts and shares take in part of that weight.", "These states are calculated without spin–orbit coupling, which would split In 5p, Re 5d and Tl 6p.", "The remaining notes are on the crystal's structure and ground state.", "The gap in r²SCAN is typically 20 to 30% too narrow, by our tests.", "With spin–orbit coupling a gap in r²SCAN is usually too narrow, so it needn't be nearer the real one than the gap without."], "structure": {"cell": {"a": 6.111, "c": 8.38}, "sites": [["Tl", "1a", 0, 0, 0], ["In", "1b", 0, 0, 0.5], ["Re", "2d", "1/3", "2/3", 0.1935], ["O", "2d", "1/3", "2/3", 0.9878], ["O", "6i", 0.1784, 0.8216, 0.2611]], "relaxed_in": "r²SCAN", "starting_structure": "a calculated one from the Alexandria database"}, "values": {"filled_shells": {"Tl 6s": {"electrons_per_atom": 1.9, "centre_eV": -3.14, "lower_mark_eV": -6.2, "upper_mark_eV": -1.6}, "Tl 6p": {"electrons_per_atom": 0.4, "centre_eV": -4.42, "lower_mark_eV": -6.1, "upper_mark_eV": -2.4}, "In 5s": {"electrons_per_atom": 1.9, "centre_eV": -0.93, "lower_mark_eV": -5.1, "upper_mark_eV": -0.1}, "In 5p": {"electrons_per_atom": 0.4, "centre_eV": -4.66, "lower_mark_eV": -6.2, "upper_mark_eV": -2.4}, "Re 5d": {"electrons_per_atom": 3.9, "centre_eV": -5.69, "lower_mark_eV": -6.1, "upper_mark_eV": -5.1}, "O 2p": {"electrons_per_atom": 4.7, "centre_eV": -3.55, "lower_mark_eV": -5.8, "upper_mark_eV": -2.1}}, "shares_within_0.3_eV_of_the_valence_band_top_percent": {"In 5s": 65, "O 2p": 22, "Re 5d": 5, "Tl 6s": 1, "Tl 6p": 1, "the rest": 6}, "shares_within_0.3_eV_of_the_conduction_band_bottom_percent": {"Re 5d": 46, "O 2p": 38, "In 5p": 7, "Tl 6p": 5, "the rest": 3}, "shares_of_the_highest_filled_state_percent": {"In 5s": 62, "O 2p": 27, "Re 5d": 5, "Tl 6s": 2, "the rest": 4}, "shares_of_the_lowest_empty_state_percent": {"Re 5d": 48, "O 2p": 35, "Tl 6p": 14, "the rest": 3}}, "ground_state": {"method": "r²SCAN", "program": "our DFT code", "energy_above_hull_meV_per_atom": 143, "magnetic_order": "none"}, "run_times": {"this_property": ["Our DFT code, r²SCAN single point with density of states (12 atoms, 75 k-points, 847-point k-mesh for the density of states): 5 s on 16 vCPUs (AMD EPYC)."]}}